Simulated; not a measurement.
{"formula": "Cs3RbAg2F9", "space_group": "P-3m1", "property": "orbital make-up of the electronic states", "method": {"name": "r²SCAN, with Löwdin's projections of the states", "program": "our DFT code", "known_error": "In our tests on 61 crystals, our DFT code and VASP agreed within 0.05 eV on a centre and 1 point on a share nine times in ten, but another choice of orbitals often changes a share by 10 to 60% of itself, and typically moves a centre by 0.1 eV, or by 0.3 for an early metal's d and 0.7 for a metal's p."}, "notes": ["Our DFT code projects the states on free atoms' orbitals, made orthogonal by Löwdin's method, and our own script averages over energy, so counts and shares are approximate.", "A shell's centre is the mean energy of the middle 80% of its filled states, over all its element's atoms, and its marks are the means around their 10% and 90% points. Its count includes its share of the bonds, so a formally empty shell has one too.", "What a shell has below the lowest energy that is counted, as in the 2s bands of N, O and F, is left out, so its count can be short.", "Energies are from the valence-band top, and states are counted down to −12 eV, or −17 for Cs 5p and Rb 4p. A shell may have gaps between its marks, so its centre is a mean and needn't be a level. Weight in a distant band can pull a mark far out, and the centre too.", "The shares of the highest filled and the lowest empty state are means over any states that are degenerate with them. Those within 0.3 eV can differ, since a flatter band nearby can outweigh that state.", "The rest of the states lies in shells that aren't named, such as most elements' outer s, or in no orbital, as between the atoms. Most metals' empty p shells aren't projected on, so their neighbours' counts and shares take in part of that weight.", "The empty d shell of Cs isn't projected on, so the other atoms' shares take in part of that weight.", "These states are calculated without spin–orbit coupling, which would split Cs 5p and Rb 4p.", "The remaining notes are on the crystal's structure and ground state.", "r²SCAN can choose the wrong magnetic order, or give one to a crystal that really has none."], "caution": "The crystal's structure or ground state is in some doubt; see the notes after the results.", "structure": {"cell": {"a": 6.437, "c": 8.108}, "sites": [["Cs", "1a", 0, 0, 0], ["Cs", "2d", "1/3", "2/3", 0.3345], ["Rb", "1b", 0, 0, 0.5], ["Ag", "2d", "1/3", "2/3", 0.8575], ["F", "3e", 0.5, 0, 0], ["F", "6i", 0.1812, 0.8188, 0.7047]], "relaxed_in": "r²SCAN", "starting_structure": "a calculated one from the Alexandria database"}, "values": {"filled_shells": {"Cs 5p": {"electrons_per_atom": 5.9, "centre_eV": -6.33, "lower_mark_eV": -6.6, "upper_mark_eV": -5.3}, "Rb 4p": {"electrons_per_atom": 5.9, "centre_eV": -8.47, "lower_mark_eV": -8.6, "upper_mark_eV": -7.1}, "Ag 4d": {"electrons_per_atom": 9.1, "centre_eV": -3.37, "lower_mark_eV": -5.4, "upper_mark_eV": -1.1}, "F 2p": {"electrons_per_atom": 5.7, "centre_eV": -2.81, "lower_mark_eV": -5.0, "upper_mark_eV": -1.5}}, "shares_within_0.3_eV_of_the_valence_band_top_percent": {"F 2p": 49, "Ag 4d": 47, "the rest": 4}, "shares_within_0.3_eV_of_the_conduction_band_bottom_percent": {"Ag 4d": 50, "F 2p": 47, "the rest": 3}, "shares_of_the_highest_filled_state_percent": {"F 2p": 51, "Ag 4d": 45, "the rest": 4}, "shares_of_the_lowest_empty_state_percent": {"Ag 4d": 52, "F 2p": 44, "the rest": 4}}, "ground_state": {"method": "r²SCAN", "program": "our DFT code", "energy_above_hull_meV_per_atom": 24, "magnetic_order": "antiferromagnetic"}, "notes_on_the_results": {"notes": ["The highest energy at which Cs 5p holds most of the states is −5.87 eV, with no empty range between that and the next filled states. The highest energy at which Rb 4p holds most of the states is −8.37 eV, and the next band begins 1.55 eV above that.", "The remaining notes are on the crystal's structure and ground state.", "In its magnetic order, a distortion strains the crystal by up to 2.0% and shifts atoms by up to 0.05 Å, which is averaged out in the structure that is given.", "Without a U, the gap in r²SCAN of a compound with moments on an open d shell can be several times too narrow."]}, "run_times": {"this_property": ["Our DFT code, r²SCAN single point with density of states (30 atoms, 6×6×6 k-mesh, 10×10×10 k-mesh for the density of states, spin-polarised): 17 min on 16 vCPUs (Intel Xeon)."]}}